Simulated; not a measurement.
{"formula": "Pr3NS3", "space_group": "Pnma", "property": "surface energy and band edges", "of": {"face": "(1 0 1)", "termination": "half a plane of S, with half a plane of S at 0.51 Å and Pr at 0.70 Å beneath it as cut"}, "method": {"name": "r²SCAN on a slab, with HSE06 for the band edges that are marked so", "program": "our DFT code", "known_error": "In our tests on ten faces, ionisation energies were on average 0.4 eV off in HSE06 and 0.8 in r²SCAN, and up to 1.1 and 1.7 too low (MgO), and seven faces' affinities 0.3 and 0.4 eV off on average, and up to 0.9 and 1.2; the surface energy is untested."}, "notes": ["The cut isn't flat, but goes round some atoms.", "The band edges leave out the 4f levels of Pr, which may really lie in the gap and set the ionisation energy or the affinity.", "The slab is bare and stoichiometric. A learned potential (PET-OMat) chose its cut and starting positions, from which r²SCAN relaxed it, with its middle held. A reconstruction may have been missed.", "The remaining notes are on the crystal's structure and ground state.", "Pr is calculated as trivalent, with its 4f electrons held in the core, so their moment and levels are left out. Its PAW file is pslibrary's, regenerated with an added f projector that was set by agreement with VASP.", "The gap in r²SCAN is typically 20 to 30% too narrow, by our tests."], "structure": {"cell": {"a": 12.35, "b": 4.074, "c": 13.266}, "sites": [["Pr", "4c", 0.0417, 0.25, 0.1489], ["Pr", "4c", 0.0823, 0.25, 0.6276], ["Pr", "4c", 0.2215, 0.25, 0.8664], ["N", "4c", 0.0456, 0.25, 0.7979], ["S", "4c", 0.0825, 0.25, 0.3931], ["S", "4c", 0.2705, 0.25, 0.1974], ["S", "4c", 0.3615, 0.25, 0.4958]], "relaxed_in": "r²SCAN", "starting_structure": "a calculated one from the Materials Project", "slab": {"atoms": 84, "thickness_A": 27.1, "surface_cell": {"a": 4.07, "b": 18.12, "gamma": 90.0}}}, "values": {"surface_energy_J_per_m2": 0.62, "ionisation_energy_eV": 5.25, "electron_affinity_eV": 3.77, "ionisation_energy_hse06_eV": 5.58, "electron_affinity_hse06_eV": 3.6, "gap_at_face_eV": 1.49, "tensile_surface_stress_averaged_over_directions_N_per_m": -0.5, "outer_atoms_move_out_from_slab_middle_A": {"S": 0.04}}, "ground_state": {"method": "r²SCAN", "program": "our DFT code", "energy_above_hull_meV_per_atom": 0, "magnetic_order_without_4f_moments": "none"}, "notes_on_the_results": {"notes": ["The cut breaks 13.5 Pr–S (2.90 to 3.18 Å) bonds per nm², besides 2.7 Pr–S (3.87 Å) contacts, for the two new faces together."]}, "run_times": {"this_property": ["The learned potential PET-OMat, first guess at the structure, which DFT may not use (28 atoms): 8 s on 4 vCPUs (Intel Xeon).", "The learned potential PET-OMat, screening and relaxations of candidate slabs, 3 runs (at most 128 atoms): from 41 s (1 face) to 10 min (15 faces) on 16 vCPUs (AMD EPYC), summing to 13 min.", "Our DFT code, r²SCAN relaxation in a fixed cell, 6 runs (cell with vacuum): from 15 s (28 atoms, 8 k-points, 4 steps) to 89 s (56 atoms, 8 k-points, 6 steps) on 16 vCPUs, summing to 4.8 min.", "Our DFT code, r²SCAN single point, 7 runs (28 atoms): from 19 s (3 k-points, cell with vacuum) to 57 s (10 k-points, cell with vacuum) on 4 vCPUs (Intel Xeon), summing to 4.1 min.", "Our DFT code, r²SCAN single point, 5 runs (cell with vacuum): from 15 s (56 atoms, 3 k-points) to 32 s (84 atoms, 10 k-points) on 16 vCPUs, summing to 2.2 min.", "Our DFT code, r²SCAN single point with band energies, 3 runs (10 k-points, cell with vacuum): from 42 s to 2.4 min (both of those: 56 atoms, bands at 21 k-points) on 16 vCPUs, summing to 4.5 min.", "Our DFT code, r²SCAN single point with band energies, 2 runs (28 atoms, bands at 1 k-point): 23 s (12 k-points) and 28 s (24 k-points) on 4 vCPUs (Intel Xeon).", "Our DFT code, HSE06 single point with band energies (28 atoms, 24 k-points, bands at 1 k-point): 5.3 min on 32 vCPUs (Intel Xeon).", "Our DFT code, HSE06 single point, 3 runs (3 k-points, cell with vacuum): from 3.1 min (28 atoms) to 46 min (56 atoms) on 16 vCPUs (Intel Xeon), summing to 54 min.", "Together these used 24 vCPU-hours.", "These runs were for 3 cuts of its faces together."]}}